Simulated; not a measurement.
{"title": "The resistivity that dilute Sc adds to Ir", "method": "Plane-wave PAW DFT in our DFT code, at 570 eV with a Fermi–Dirac smearing of 0.1 eV. In a small cell of 64 sites, r²SCAN relaxed each defect from one or more shaken starts with no symmetry, and the lowest end was searched for lower electronic and magnetic states in each functional but LAK, which is run without spin, and only where r²SCAN finds no moment. A moment that gains under 0.01 eV is dropped. That form, and up to two within 0.2 eV of it, were then relaxed with their symmetry held in a large cell of 216 sites at the crystal's own lattice, which chose between them. The resistivity is that of a lone defect in the infinite metal, to all orders in the large cell's self-consistent potential (on 4×4×4 k-points), and is averaged over its equivalent sites and orientations. One at.% is one defect for each 100 of the crystal's atoms. PBEsol, RPBE and LAK take the same structure, scaled to their own volume of the crystal. It's the cold, dilute limit, with no phonons, clusters or Kondo effect, and with no spin–orbit coupling unless that is named.", "our tests": "In our r²SCAN tests on about ten symmetric defects in six good metals, a denser mesh or a smearing of 0.04 eV changed the resistivity by at most 2%, and a cell of half the size by at most 4% (or 5% for one very weak scatterer). On 28 impurities' places, about twice as many fresh starts of the same kinds found nothing lower by more than about 0.01 eV, but other kinds of start often did. The functionals' spread is no bound on the error. Where H, B, C, N, O, F, P, S, Cl or Ar stands for a host atom, it was also searched from farther off that site. That found a lower form or pair at about one site in five, as their records say. Other guests had that search only in a few roomy hosts. About 600 of the searched sites also had a wider search in VASP, which led to a still lower form or pair at about 4% of them, so some of the rest probably have one too.", "lab check": "This method passed its lab check on elemental metals. The main method differed from the measured residual resistivities of 67 solutes and vacancies, in 12 elemental metals, by 30% on average, where our limit for passing is 35%. The 6 vacancies were off by a factor of 1.6 on average (5 too high), and the 12 solutes in cobalt by a factor of 1.6 on average (11 too low). The worst was a magnetic solute, too low by a factor of 4.9 in r²SCAN, but within a quarter in three other functionals. The main method differed from 6 less certain values, among them Ru's only two, by a factor of 2.3 on average. We found no measurement for Rh, Ir or a compound.", "host": {"formula": "Ir", "structure": "fcc", "space group": "Fm-3m (225)", "a, b and c in r²SCAN, Å": [3.846, 3.846, 3.846]}, "defects": [{"defect": "Sc on the Ir site", "the added resistivity in the dilute limit, in µΩ·cm per at.%, as a mean over directions": {"r²SCAN": 3.33, "PBEsol": 3.25, "RPBE": 3.31, "LAK": 3.48}, "the methods' range, as % of their mean": 7, "that resistivity from the small cell, in r²SCAN": {"relaxed": 3.29, "with the host's atoms left on their sites": 3.23, "relaxed, with spin–orbit coupling": 3.91}, "the relaxed defect, in r²SCAN": {"nearest atoms' distances from it, Å (and those of their sites in the perfect crystal)": ["12 Ir at 2.74 (2.72)"], "largest move of a host atom, Å": 0.03, "swelling of the crystal at a fixed number of sites, Å³, from the stress": 3.1, "Bader charge, e": 1.6}, "search": {"starts": 1}, "doubts": ["Some of these results are doubtful; see the notes after them."], "notes_on_the_results": {"doubts": ["Spin–orbit coupling, which these values lack, raises the small cell's by 19%."]}}], "series": ["The resistivity of Sc in place of an atom in conductors for wiring", "The resistivity of foreign atoms on the Ir site of Ir"], "structures, in r²SCAN": {"crystal": {"primitive vectors, Å": [[0.0, 1.9228, 1.9228], [1.9228, 0.0, 1.9228], [1.9228, 1.9228, 0.0]], "atoms, Å": ["Ir 0 0 0"], "supercell, in primitive vectors": [[6, 0, 0], [0, 6, 0], [0, 0, 6]]}, "Sc on the Ir site": {"place in the crystal, Å": [0.0, 0.0, 0.0], "nearest atoms, from there": ["Sc 0 0 0", "Ir 1.935 1.935 0", "Ir -1.935 -1.935 0", "Ir 1.935 0 1.935", "Ir 0 -1.935 1.935", "Ir -1.935 0 -1.935", "Ir 0 1.935 -1.935", "Ir 0 1.935 1.935", "Ir -1.935 0 1.935", "Ir -1.935 1.935 0", "Ir 0 -1.935 -1.935", "Ir 1.935 0 -1.935", "Ir 1.935 -1.935 0", "Ir 0 0 3.831", "Ir 0 3.831 0", "Ir -3.831 0 0", "Ir 3.831 0 0", "Ir 0 -3.831 0", "Ir 0 0 -3.831"]}}, "run_times": ["r²SCAN relaxation of the perfect crystal in our DFT code (1 atoms): 4 s on 8 vCPUs (AMD EPYC).", "r²SCAN relaxations from several starts, without symmetry, in our DFT code (64 atoms): 1,089 s on 16 vCPUs (AMD EPYC 9755).", "r²SCAN search for lower electronic states in our DFT code (64 atoms): 701 s on 16 vCPUs (Intel Xeon).", "PBEsol stresses of the perfect crystal, for its volume, in our DFT code (1 atoms): 7 s on 8 vCPUs (AMD EPYC).", "PBEsol search for lower electronic states in our DFT code (64 atoms): 327 s on 16 vCPUs (Intel Xeon).", "RPBE stresses of the perfect crystal, for its volume, in our DFT code (1 atoms): 7 s on 8 vCPUs (AMD EPYC).", "RPBE search for lower electronic states in our DFT code (64 atoms): 309 s on 16 vCPUs (AMD EPYC 9755).", "r²SCAN relaxation in our DFT code (216 atoms): 348 s on 16 vCPUs (AMD EPYC 9755).", "r²SCAN residual resistivity in our DFT code, 3 runs (64 to 216 atoms): 43 to 985 s each on 16 vCPUs (AMD EPYC, Intel Xeon, Intel Xeon 6975P-C).", "PBEsol residual resistivity in our DFT code (216 atoms): 310 s on 16 vCPUs (AMD EPYC).", "RPBE residual resistivity in our DFT code (216 atoms): 359 s on 16 vCPUs (AMD EPYC).", "LAK stresses of the perfect crystal, for its volume, in our DFT code (1 atoms): 8 s on 8 vCPUs (AMD EPYC).", "LAK residual resistivity in our DFT code (216 atoms): 885 s on 16 vCPUs (Intel Xeon).", "r²SCAN+SOC residual resistivity in our DFT code (64 atoms): 1,042 s on 16 vCPUs (Intel Xeon).", "r²SCAN single point on the perfect supercell in our DFT code, 2 runs (64 to 216 atoms): 8 to 52 s each on 16 vCPUs (AMD EPYC).", "PBEsol single point on the perfect supercell in our DFT code (216 atoms): 41 s on 16 vCPUs (AMD EPYC).", "RPBE single point on the perfect supercell in our DFT code (216 atoms): 55 s on 16 vCPUs (AMD EPYC).", "r²SCAN stresses of the perfect crystal, for its volume, in our DFT code (1 atoms): 6 s on 8 vCPUs (AMD EPYC)."]}